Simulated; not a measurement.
{"formula": "Mg3Nb2O8", "space_group": "Cmce", "property": "Seebeck coefficient against doping and temperature", "of": {"carriers": "electrons"}, "method": {"name": "Boltzmann equation at a constant relaxation time, on HSE06's bands with spin–orbit coupling, as our own script fitted them to its levels and r²SCAN's", "program": "The DFT code and BoltzTraP2 26.3.1", "known_error": "In our only tests with gaps over 1 eV in r²SCAN, on three oxides and TiCoSb, whose gaps reach 2.2 eV, it fell short of all 14 measured coefficients, typically by a third. Our checks add no k-points between the lines that a note describes, so a value can occasionally be off by several times what they show, above all where many bands cross near an edge, as in a supercell."}, "notes": ["Each mass is that of one parabolic band with as many electrons and the same conductivity or Seebeck coefficient.", "The values without an axis are for grains of all orientations side by side.", "While one sign of carrier conducts, the coefficient depends on how the relaxation time changes with energy, and not on its length. The second set of values has scattering in proportion to the density of states, which in doped crystals missed measurements by more, nearly always falling short, and sometimes had the wrong sign.", "Doping only moves the Fermi level in the static crystal's bands, which is crude at 10²¹ per cm³. Phonon drag and polarons are left out, and whether the crystal can be so doped or so heated isn't calculated.", "The remaining notes are on the crystal's structure and ground state.", "In a wide-gap oxide of Ti, V, Nb, Ta, Mo or W, the gap in r²SCAN is typically 0 to 15% below the measured edge of absorption, by our tests."], "caution": "Some of these results are doubtful; see the notes after them.", "structure": {"cell": {"a": 6.124, "b": 11.861, "c": 8.574}, "sites": [["Mg", "4a", 0, 0, 0], ["Mg", "8e", 0.25, 0.1305, 0.25], ["Nb", "8f", 0, 0.1246, 0.6176], ["O", "8f", 0, 0.0012, 0.2423], ["O", "8f", 0, 0.2434, 0.2322], ["O", "16g", 0.2418, 0.1162, 0.4917]], "relaxed_in": "r²SCAN", "starting_structure": "a guess, made by putting other elements into another crystal's structure, and relaxing or resizing it with learned potentials"}, "values": {"net_doping_per_cm3": [1e+18, 1e+19, 1e+20, 1e+21], "seebeck_coefficient_microvolt_per_K": {"300 K": [-660, -462, -267, -96], "600 K": [-759, -560, -363, -177], "900 K": [-820, -621, -423, -230]}, "seebeck_coefficient_with_scattering_by_density_of_states_microvolt_per_K": {"300 K": [-614, -416, -220, -32], "600 K": [-696, -498, -300, -106], "900 K": [-755, -556, -358, -162]}, "seebeck_coefficient_by_axis_microvolt_per_K": {"a": {"300 K": [-665, -467, -273, -113], "600 K": [-796, -598, -402, -223], "900 K": [-873, -675, -477, -287]}, "b": {"300 K": [-654, -456, -259, -75], "600 K": [-736, -538, -340, -150], "900 K": [-796, -597, -399, -206]}, "c": {"300 K": [-663, -465, -270, -104], "600 K": [-760, -561, -364, -176], "900 K": [-812, -614, -416, -221]}}, "conductivity_over_relaxation_time_1e18_per_ohm_m_s": {"300 K": [0.0095, 0.095, 0.93, 7.0], "600 K": [0.0053, 0.053, 0.52, 4.3], "900 K": [0.0032, 0.032, 0.31, 2.8]}, "conductivity_over_relaxation_time_by_axis_1e18_per_ohm_m_s": {"a": {"300 K": [0.0037, 0.037, 0.36, 2.9], "600 K": [0.0024, 0.024, 0.24, 2.1], "900 K": [0.0018, 0.018, 0.18, 1.7]}, "b": {"300 K": [0.0093, 0.093, 0.9, 6.4], "600 K": [0.0046, 0.046, 0.44, 3.5], "900 K": [0.0025, 0.025, 0.24, 2.1]}, "c": {"300 K": [0.015, 0.15, 1.5, 12], "600 K": [0.0088, 0.088, 0.86, 7.3], "900 K": [0.0052, 0.052, 0.52, 4.6]}}, "fermi_level_above_the_conduction_band_bottom_eV": {"300 K": [-0.14, -0.08, -0.02, 0.07], "600 K": [-0.35, -0.23, -0.11, 0.02], "900 K": [-0.59, -0.42, -0.24, -0.05]}, "conductivity_mass_in_electron_masses": {"300 K": [3.0, 3.0, 3.0, 4.0], "600 K": [5.3, 5.4, 5.5, 6.6], "900 K": [8.9, 8.9, 9.0, 10]}, "seebeck_mass_in_electron_masses": {"300 K": [3.6, 3.6, 3.6, 3.4], "600 K": [3.9, 3.9, 3.9, 3.9], "900 K": [4.2, 4.2, 4.2, 4.1]}, "highest_power_factor_over_relaxation_time_1e10_W_per_m_K2_s": {"300 K": 8.4, "600 K": 13, "900 K": 15}, "doping_at_that_power_factor_per_cm3": {"300 K": 3e+20, "600 K": 9e+20, "900 K": 1e+21}, "seebeck_coefficient_at_that_power_factor_microvolt_per_K": {"300 K": -169, "600 K": -182, "900 K": -230}, "gap_of_these_bands_eV": 6.11}, "ground_state": {"method": "r²SCAN", "program": "dft", "energy_above_hull_meV_per_atom": 46, "magnetic_order": "none"}, "notes_on_the_results": {"notes": ["The bands are r²SCAN's, corrected by a fit to HSE06's own levels at 38 k-points. Near the edges the fit misses a point that is left out of it by about 4 meV, on average.", "The bands have a gap of 6.11 eV, against a gap of 4.99 eV in r²SCAN with spin–orbit coupling.", "Within 0.3 eV of their bottom, the conduction bands have minima at a point near k = (0.21, 0.99, 0) (2 valleys), at a point near k = (0.22, 0.53, 0) (4 valleys, 0.14 eV higher), at Γ (one valley, shared by 2 bands, 0.23 eV higher), at a point near k = (0.39, 0.19, 0) (2 valleys, 0.24 eV higher) and further off at other points. Here k is in the reciprocal axes of the conventional cell. Valleys with a barrier of under 15 meV between them count as one. Where two bands cross, the interpolation can make the crossing look like a valley.", "The sums count the calculated bands' states within 1.2 eV of the band edges, with BoltzTraP2's limit on the Fermi function's argument (fd._FD_XMAX) set to 60. For the second set, our script finds the mean squared velocity at each energy in bins of 0.005 meV, on up to eight randomly shifted k-meshes.", "BoltzTraP2 interpolated the bands from 252 k-points that symmetry leaves distinct, and misses further points near the edges by about 2 meV. The crystal's lattice planes lie up to 8.6 Å apart, so each k-point near a band edge was put on a line of 16 across the zone, at right angles to those planes. As a check, the sums were repeated with lines of half as many, and with a Fourier series that is smoother from one line to the next, each time with other random shifts. That changes the given tables of Seebeck coefficients and conductivities by 2% or less, with a coefficient's size taken as at least 86 μV/K and at most 500.", "The highest power factor is sought among the dopings of 10¹⁷ to 10²¹ per cm³ that give the coefficient the carriers' own sign, and leave the Fermi level within 0.5 eV of the gap. At 900 K it is still rising at one of those limits."]}, "run_times": {"this_property": ["r²SCAN+SOC single point with band energies, 5 runs (26 atoms, 45 k-points): from 14 s (bands at 4 k-points) to 43 s (bands at 45 k-points) on 16 vCPUs (AMD EPYC), summing to 2.3 min.", "Gaussian-process model of a hybrid's correction to the bands, 3 runs: 1 to 3 s each on 4 vCPUs (AMD EPYC), summing to 6 s.", "HSE06+SOC single point with band energies, 5 runs (26 atoms, 18 k-points, bands at 6 k-points, light settings): 62 to 85 s each on 32 vCPUs (AMD EPYC), summing to 6.1 min.", "r²SCAN+SOC single point with band energies, 3 runs (26 atoms, 45 k-points): from 41 s (bands at 57 k-points) to 2.0 min (bands at 56 k-points) on 16 vCPUs (Intel Xeon), summing to 4.2 min.", "BoltzTraP2, band interpolation and Boltzmann transport, 3 runs (26 atoms, 29 bands): from 44 s to 48 s (both of those: 252 irreducible k-points) on 4 vCPUs (Intel Xeon), summing to 2.3 min.", "BoltzTraP2, band interpolation and search for valleys (26 atoms, 29 bands, 89 irreducible k-points): 2 s on 4 vCPUs (Intel Xeon).", "Together these used 5.1 vCPU-hours."]}}